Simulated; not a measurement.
{"formula": "Ba3YRhO6", "space_group": "R-3c", "property": "band gap", "method": {"name": "HSE06, without phonons or spin–orbit coupling, but for the values that name the coupling", "program": "dft"}, "notes": ["If this gap lies between the filled and the empty d levels of Rh, excitations within that shell can absorb light far below it.", "HSE06's band edges were sought on its k-mesh, at points where the ground state's bands lie at or near their edges, and where its own levels pointed to a narrower gap. So a place that symmetry doesn't fix is usually taken from those bands, and is only rough.", "Coordinates of k are in the reciprocal axes of the conventional cell."], "structure": {"cell": {"a": 10.295, "c": 11.566}, "sites": [["Ba", "18e", 0.3677, 0, 0.25], ["Y", "6a", 0, 0, 0.25], ["Rh", "6b", 0, 0, 0], ["O", "36f", 0.0187, 0.1684, 0.3864]], "relaxed_in": "r²SCAN", "starting_structure": "a guess, made by putting other elements into another crystal's structure, and relaxing or resizing it with learned potentials"}, "values": {"band_gap_eV": 3.86, "gap_type": "indirect", "valence_top_at": "Γ", "conduction_bottom_at": "near k = (0.4, 0, 0.14)", "least_direct_gap_eV": 3.93, "least_direct_gap_at": "near k = (0.19, 0.19, 0)", "band_gap_with_spin_orbit_eV": 3.85}, "ground_state": {"method": "r²SCAN", "program": "dft", "energy_above_hull_meV_per_atom": 0, "band_gap_eV": 2.52, "magnetic_order": "none"}, "notes_on_the_results": {"notes": ["At their nearest, the two edges' k-points lie 0.29 Å⁻¹ apart.", "The gap with spin–orbit coupling is HSE06's, less the 0.01 eV that the coupling takes from the gap in r²SCAN on this structure."], "on_the_method": {"known_error": "In our tests on 13 compounds of Ru, Rh or Os without moments, to which it gave under 2.3 eV, HSE06's gap was always wider than the measured one, by 0.35 eV on average."}}, "run_times": {"this_property": ["HSE06 single point with band energies (22 atoms, 32 k-points, bands at 4 k-points): 45 s on 16 vCPUs (AMD EPYC).", "r²SCAN+SOC single point with band energies (22 atoms, 32 k-points, with a search for the band edges over many further k-points): 20 s on 16 vCPUs (AMD EPYC).", "Together these used 17 vCPU-minutes.", "Of these, the runs added for a study of the band edges with spin–orbit coupling (methods run: r²SCAN+SOC) used 5.3 vCPU-minutes.", "A calculation may also rest on runs that weren't added for it."]}}